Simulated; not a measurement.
{"formula": "CuAuGa2Se4", "space_group": "I-4", "property": "spin–orbit splittings at the band edges", "method": {"name": "r²SCAN with spin–orbit coupling", "program": "dft", "known_error": "In our tests on 11 semiconductors with no atom heavier than tellurium, r²SCAN's split-off energies were typically 5% under the measured ones (in Carrier and Wei, arXiv:cond-mat/0403409), while its gaps are usually too narrow, and its spin splittings have had only one test against measurement (Sakano et al., arXiv:1205.3005)."}, "notes": ["The bands, and so the gap, were made self-consistent with spin–orbit coupling, with no atom moved.", "Coordinates of k are in the reciprocal axes of the conventional cell.", "The remaining notes are on the crystal's structure and ground state.", "The ground state's two gaps alone don't show whether spin–orbit coupling has inverted the bands.", "r²SCAN puts Cu's and Ag's filled d levels too high, so such a compound's gap is typically 0.6 to 1.1 eV too narrow, and can close."], "caution": "Some of these results are doubtful; see the notes after them.", "values": {"r²SCAN_gap_without_the_coupling_eV": 0.16, "r²SCAN_gap_with_the_coupling_eV": 0.13, "valence_top_at": "near k = (0.01, 0, 0)", "conduction_bottom_at": "near k = (0.01, 0, 0)", "valence_spin_splitting_meV": 2, "valence_spin_splitting_coefficient_α_eV_Å": 0.19, "conduction_spin_splitting_meV": 5, "conduction_spin_splitting_coefficient_α_eV_Å": 0.71}, "structure": {"cell": {"a": 5.749, "c": 11.203}, "sites": [["Cu", "2a", 0, 0, 0], ["Au", "2c", 0, 0.5, 0.25], ["Ga", "2b", 0, 0, 0.5], ["Ga", "2d", 0, 0.5, 0.75], ["Se", "8g", 0.2363, 0.2606, 0.8811]], "relaxed_in": "r²SCAN", "starting_structure": "a calculated one from the Open Quantum Materials Database"}, "ground_state": {"method": "r²SCAN", "program": "dft", "energy_above_hull_meV_per_atom": 50, "magnetic_order": "none"}, "notes_on_the_results": {"notes": ["r²SCAN's gap with the coupling, 0.13 eV, is well under HSE06's with spin–orbit coupling, 0.79, which can make the spin splittings many times too large.", "Without the coupling, the valence edge at Γ has three levels within 119 meV. With it, the second pair of levels there lies 102 meV lower than the first, and the third 171 meV lower. The closest fit to one threefold level has a split-off energy of 88 meV. That doesn't count as a value, since the coupling may have carried them past the other edge.", "Without the coupling, the conduction edge isn't a threefold level that lies clear of the other bands, so it gets no split-off energy.", "Spins at the valence edge: the band's two branches lie 2.2 meV apart. The edge lies 0.006 Å⁻¹ from Γ, where time reversal makes them meet, and under 1 meV higher than the band there. Near Γ they part by 2αk, with a linear coefficient α of 0.19 eV Å across [0 0 1] and next to nothing along it. The spins turn the opposite way to k as k goes round the point, in Dresselhaus's pattern. Their component along any one axis makes up at most 50% of their squared length, with each direction of k weighted by its splitting squared. Rashba's pattern makes up 0% of the spins' squared length, with the same weights.", "Spins at the conduction edge: the band's two branches lie 4.5 meV apart. The edge lies 0.003 Å⁻¹ from Γ, where time reversal makes them meet, and under 1 meV lower than the band there. Near Γ they part by 2αk, with a linear coefficient α of 0.71 eV Å across [0 0 1] and next to nothing along it. The spins turn the opposite way to k as k goes round the point, in Dresselhaus's pattern. Their component along any one axis makes up at most 50% of their squared length, with each direction of k weighted by its splitting squared. Rashba's pattern makes up 0% of the spins' squared length, with the same weights."]}, "run_times": {"this_property": ["r²SCAN+SOC single point with band energies (8 atoms, 75 k-points, with a search for the band edges over many further k-points): 52 s on 16 vCPUs (AMD EPYC)."]}}